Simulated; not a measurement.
{"formula": "YbPb", "space_group": "P4/mmm", "property": "plasma frequency and Fermi velocity", "method": {"name": "r²SCAN", "program": "The DFT code and BoltzTraP2 26.3.1", "known_error": "In our tests on 28 metals, its plasma frequencies missed the measured ones by 13% in the median and were mostly too high, most of all in the magnets Fe and FeSn, at 1.7 and 2.6 times the measured."}, "notes": ["BoltzTraP2 interpolated the bands from 308 irreducible k-points. The sums over the Fermi surface are at 300 K, without spin–orbit coupling. The plasma frequency is Drude's, unscreened. All electrons are taken to have one mean free path λ, which isn't calculated. Correlations that make electrons heavier are left out.", "The remaining notes are on the crystal's structure and ground state.", "r²SCAN binds trivalent Yb too weakly, by about 0.6 eV for each Yb atom beyond its usual error, and divalent YbCl₂ by 0.4, in our tests against measurement. It also puts Yb's filled 4f levels too high, which narrows the gap of a compound of divalent Yb or closes it."], "caution": "The crystal's structure or ground state is in some doubt; see the notes after the results.", "values": {"plasma_frequency_eV": 4.86, "rms_fermi_velocity_1e5_m_per_s": 6.27, "resistivity_times_mean_free_path_1e-16_ohm_m2": 14.0, "lowest_plasma_frequency_eV": 2.95, "highest_plasma_frequency_eV": 5.57, "resistivity_times_mean_free_path_along_best_axis_1e-16_ohm_m2": 11.3, "resistivity_times_mean_free_path_along_worst_axis_1e-16_ohm_m2": 26.4}, "structure": {"cell": {"a": 3.571, "c": 4.44}, "sites": [["Yb", "1a", 0, 0, 0], ["Pb", "1d", 0.5, 0.5, 0.5]], "relaxed_in": "r²SCAN", "starting_structure": "a measured one from the Crystallography Open Database"}, "ground_state": {"method": "r²SCAN", "program": "dft", "energy_above_hull_meV_per_atom": 0, "magnetic_order": "none"}, "notes_on_the_results": {"notes": ["The plasma frequency is 5.57 eV in the ab plane and 2.95 along c, with a root mean square of 4.86.", "The resistivity times λ is 11.3 × 10⁻¹⁶ Ω m² in the ab plane and 26.4 along c, with a harmonic mean of 14.0.", "The remaining notes are on the crystal's structure and ground state.", "Learned potentials relaxed some other structures of this formula and put them higher, and DFT didn't calculate them, so one may still be lower.", "Spin–orbit coupling takes the ground state's density of states at the Fermi level from 0.65 to 1.14 per eV per atom. So large a change may come from a sharp peak, and is then unreliable."]}, "run_times": {"this_property": ["r²SCAN single point with band energies, 3 runs (2 atoms, 768 k-points): from 6 s (bands at 135 k-points) to 11 s (bands at 308 k-points) on 4 vCPUs (AMD EPYC), summing to 26 s.", "BoltzTraP2, band interpolation and Boltzmann transport, 2 runs (2 atoms, 9 bands): 19 s (135 irreducible k-points) and 20 s (308 irreducible k-points) on 4 vCPUs (AMD EPYC).", "Together these used 4.3 vCPU-minutes."]}}